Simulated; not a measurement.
{"formula": "Sr4TeS3", "space_group": "R-3m", "property": "infrared spectrum", "method": {"name": "r²SCAN+rVV10, from the harmonic vibrations at Γ and the Born charges, with the response to a field in r²SCAN", "program": "dft", "known_error": "In our tests of r²SCAN on 200 measured infrared and Raman lines of 41 crystals, half of the frequencies were within 1.6% and nine in ten within 7%, soft ones worst, but no intensity was compared with a measurement."}, "notes": ["By symmetry, the optical modes are 3A1g + 3Eg, seen in Raman spectra alone; and 4A2u + 4Eu, seen in infrared spectra alone.", "Only a few kinds of bond are examined in naming a mode's motion, so it may also stretch others.", "The lines are at their harmonic, transverse frequencies. Stability away from Γ wasn't calculated. Intensities are areas, averaged over directions and for a mole of the formula as it's written. A relative one has the largest as 100, and is null where symmetry forbids the line. Brackets give the direction of the field that is absorbed. Only the main shares of the kinetic energy are given.", "The values leave out spin–orbit coupling.", "The remaining notes are on the crystal's structure and ground state.", "The gap in r²SCAN+rVV10 is typically 20 to 30% too narrow, by our tests.", "With spin–orbit coupling a gap in r²SCAN+rVV10 is usually too narrow, so it needn't be nearer the real one than the gap without."], "structure": {"cell": {"a": 4.357, "c": 42.986}, "sites": [["Sr", "6c", 0, 0, 0.127], ["Sr", "6c", 0, 0, 0.3812], ["Te", "3a", 0, 0, 0], ["S", "3b", 0, 0, 0.5], ["S", "6c", 0, 0, 0.2459]], "relaxed_in": "r²SCAN+rVV10", "starting_structure": "a calculated one from the Alexandria database"}, "values": {"infrared_active_lines": 8, "strongest_line_cm-1": 181, "its_intensity_km_per_mol": 1500, "total_intensity_km_per_mol": 2481, "highest_polar_longitudinal_frequency_cm-1": 275, "lines": [{"frequency_cm-1": 64, "symmetry": "Eu (⊥ c)", "relative_intensity": 0, "raman_active": false, "kinetic_energy": "Sr 60%, Te 31%"}, {"frequency_cm-1": 73, "symmetry": "Eg", "relative_intensity": null, "raman_active": true, "kinetic_energy": "Sr 84%, S 16%"}, {"frequency_cm-1": 93, "symmetry": "A2u (∥ c)", "relative_intensity": 0, "raman_active": false, "kinetic_energy": "Sr 51%, Te 40%"}, {"frequency_cm-1": 104, "symmetry": "Eg", "relative_intensity": null, "raman_active": true, "kinetic_energy": "Sr 100%"}, {"frequency_cm-1": 109, "symmetry": "A1g", "relative_intensity": null, "raman_active": true, "kinetic_energy": "Sr 77%, S 23%"}, {"frequency_cm-1": 119, "symmetry": "Eu (⊥ c)", "relative_intensity": 7, "raman_active": false, "kinetic_energy": "Sr 50%, Te 46%", "motion": "stretches Sr–Te"}, {"frequency_cm-1": 158, "symmetry": "A2u (∥ c)", "relative_intensity": 26, "raman_active": false, "kinetic_energy": "Sr 53%, Te 29%, S 18%", "motion": "stretches Sr–Te"}, {"frequency_cm-1": 173, "symmetry": "A1g", "relative_intensity": null, "raman_active": true, "kinetic_energy": "Sr 100%"}, {"frequency_cm-1": 181, "symmetry": "Eu (⊥ c)", "relative_intensity": 100, "raman_active": false, "kinetic_energy": "S 76%, Sr 24%", "motion": "stretches Sr–S"}, {"frequency_cm-1": 184, "symmetry": "Eg", "relative_intensity": null, "raman_active": true, "kinetic_energy": "S 84%, Sr 16%", "motion": "stretches Sr–S"}, {"frequency_cm-1": 186, "symmetry": "Eu (⊥ c)", "relative_intensity": 2, "raman_active": false, "kinetic_energy": "S 94%", "motion": "stretches Sr–S"}, {"frequency_cm-1": 202, "symmetry": "A2u (∥ c)", "relative_intensity": 30, "raman_active": false, "kinetic_energy": "S 72%, Sr 20%", "motion": "stretches Sr–S"}, {"frequency_cm-1": 252, "symmetry": "A2u (∥ c)", "relative_intensity": 0, "raman_active": false, "kinetic_energy": "S 83%, Sr 16%", "motion": "stretches Sr–S"}, {"frequency_cm-1": 264, "symmetry": "A1g", "relative_intensity": null, "raman_active": true, "kinetic_energy": "S 77%, Sr 23%", "motion": "stretches Sr–S"}]}, "ground_state": {"method": "r²SCAN+rVV10", "program": "dft", "energy_above_hull_meV_per_atom": 31, "magnetic_order": "none"}, "notes_on_the_results": {"notes": ["The Born charges, as means over directions and each element's atoms, are 2.37 for Sr, −2.15 for Te and −2.44 for S."]}, "run_times": {"this_property": ["r²SCAN+rVV10 finite-difference Γ-point phonons with their ground state (8 atoms, 100 k-points): 22 s on 16 vCPUs (AMD EPYC).", "r²SCAN DFPT permittivity and Born charges with their ground state (8 atoms, 100 k-points, further k-points of its own for the field's response): 15 s on 16 vCPUs (AMD EPYC).", "Together these used 9.9 vCPU-minutes."]}}